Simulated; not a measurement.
{"formula": "AgP15", "space_group": "P-1", "property": "Seebeck coefficient against doping and temperature", "of": {"carriers": "electrons"}, "method": {"name": "Boltzmann equation at a constant relaxation time, on HSE06's bands with spin–orbit coupling, as our own script fitted them to its levels and r²SCAN's", "program": "The DFT code and BoltzTraP2 26.3.1", "known_error": "In our only tests with gaps over 1 eV in r²SCAN, on three oxides and TiCoSb, whose gaps reach 2.2 eV, it fell short of all 14 measured coefficients, typically by a third. Our checks add no k-points between the lines that a note describes, so a value can occasionally be off by several times what they show, above all where many bands cross near an edge, as in a supercell."}, "notes": ["Each mass is that of one parabolic band with as many electrons and the same conductivity or Seebeck coefficient.", "The values without an axis are for grains of all orientations side by side. In so low a symmetry the axes are the conductivity's principal ones, which are found anew at each doping and temperature.", "While one sign of carrier conducts, the coefficient depends on how the relaxation time changes with energy, and not on its length. The second set of values has scattering in proportion to the density of states, which in doped crystals missed measurements by more, nearly always falling short, and sometimes had the wrong sign.", "The highest power factor is sought among the dopings of 10¹⁷ to 10²¹ per cm³ that give the coefficient the carriers' own sign, and leave the Fermi level within 0.5 eV of the gap.", "Doping only moves the Fermi level in the static crystal's bands, which is crude at 10²¹ per cm³. Phonon drag and polarons are left out, and whether the crystal can be so doped or so heated isn't calculated.", "The remaining notes are on the crystal's structure and ground state.", "The gap in r²SCAN+rVV10 is typically 20 to 30% too narrow, by our tests."], "values": {"net_doping_per_cm3": [1e+18, 1e+19, 1e+20, 1e+21], "seebeck_coefficient_microvolt_per_K": {"300 K": [-500, -308, -159, -60], "600 K": [-643, -446, -260, -107], "900 K": [-712, -514, -320, -144]}, "seebeck_coefficient_with_scattering_by_density_of_states_microvolt_per_K": {"300 K": [-412, -217, -55, -9], "600 K": [-528, -331, -147, -31], "900 K": [-605, -408, -216, -65]}, "seebeck_coefficient_by_axis_microvolt_per_K": {"best conducting": {"300 K": [-478, -286, -145, -50], "600 K": [-629, -432, -248, -126], "900 K": [-711, -514, -332, -171]}, "second": {"300 K": [-498, -306, -148, -66], "600 K": [-650, -455, -281, -87], "900 K": [-723, -524, -316, -116]}, "third": {"300 K": [-560, -369, -198, -68], "600 K": [-656, -456, -251, -107], "900 K": [-698, -500, -306, -137]}}, "conductivity_over_relaxation_time_1e18_per_ohm_m_s": {"300 K": [0.034, 0.33, 2.9, 19], "600 K": [0.024, 0.24, 2.3, 17], "900 K": [0.018, 0.18, 1.8, 14]}, "conductivity_over_relaxation_time_by_axis_1e18_per_ohm_m_s": {"best conducting": {"300 K": [0.048, 0.47, 3.7, 23], "600 K": [0.03, 0.29, 2.7, 20], "900 K": [0.021, 0.21, 2.0, 18]}, "second": {"300 K": [0.035, 0.34, 2.9, 22], "600 K": [0.024, 0.24, 2.3, 18], "900 K": [0.02, 0.2, 1.9, 14]}, "third": {"300 K": [0.018, 0.19, 2.1, 13], "600 K": [0.019, 0.19, 1.8, 12], "900 K": [0.014, 0.14, 1.3, 10]}}, "undoped_seebeck_coefficient_microvolt_per_K": {"900 K": 63}, "undoped_seebeck_coefficient_with_scattering_by_density_of_states_microvolt_per_K": {"900 K": -72}, "undoped_seebeck_coefficient_by_axis_microvolt_per_K": {"best conducting": {"900 K": 313}, "second": {"900 K": 184}, "third": {"900 K": -810}}, "undoped_conductivity_over_relaxation_time_1e18_per_ohm_m_s": {"900 K": 0.00033}, "undoped_conductivity_over_relaxation_time_by_axis_1e18_per_ohm_m_s": {"best conducting": {"900 K": 0.00049}, "second": {"900 K": 0.00033}, "third": {"900 K": 0.00018}}, "undoped_carriers_of_each_sign_per_cm3": {"900 K": 8400000000000000.0}, "fermi_level_above_the_conduction_band_bottom_eV": {"300 K": [-0.08, -0.02, 0.06, 0.2], "600 K": [-0.24, -0.12, 0.01, 0.17], "900 K": [-0.44, -0.26, -0.08, 0.14]}, "conductivity_mass_in_electron_masses": {"300 K": [0.84, 0.85, 0.96, 1.5], "600 K": [1.2, 1.2, 1.2, 1.7], "900 K": [1.5, 1.5, 1.6, 2.0]}, "seebeck_mass_in_electron_masses": {"300 K": [1.1, 1.1, 1.4, 2.0], "600 K": [1.6, 1.6, 1.7, 2.0], "900 K": [1.8, 1.8, 1.8, 1.9]}, "highest_power_factor_over_relaxation_time_1e10_W_per_m_K2_s": {"300 K": 9.2, "600 K": 21, "900 K": 30}, "doping_at_that_power_factor_per_cm3": {"300 K": 3e+20, "600 K": 5e+20, "900 K": 7e+20}, "seebeck_coefficient_at_that_power_factor_microvolt_per_K": {"300 K": -107, "600 K": -152, "900 K": -171}, "gap_of_these_bands_eV": 1.64}, "structure": {"cell": {"a": 6.986, "b": 8.995, "c": 11.19, "alpha": 100.17, "beta": 99.13, "gamma": 106.04}, "sites": [["Ag", "2i", 0.1678, 0.2753, 0.5006], ["P", "2i", 0.0398, 0.8372, 0.3475], ["P", "2i", 0.0568, 0.4526, 0.2275], ["P", "2i", 0.1099, 0.2362, 0.8538], ["P", "2i", 0.1206, 0.6518, 0.6434], ["P", "2i", 0.1682, 0.8271, 0.0722], ["P", "2i", 0.1813, 0.4949, 0.9027], ["P", "2i", 0.1966, 0.0772, 0.1479], ["P", "2i", 0.2447, 0.6856, 0.3464], ["P", "2i", 0.2684, 0.0797, 0.3506], ["P", "2i", 0.2797, 0.8825, 0.7758], ["P", "2i", 0.3668, 0.5487, 0.6286], ["P", "2i", 0.4112, 0.7758, 0.2101], ["P", "2i", 0.4591, 0.5674, 0.8263], ["P", "2i", 0.449, 0.9979, 0.651], ["P", "2i", 0.4857, 0.177, 0.095]], "relaxed_in": "r²SCAN+rVV10", "starting_structure": "a calculated one from the Materials Project"}, "ground_state": {"method": "r²SCAN+rVV10", "program": "dft", "energy_above_hull_meV_per_atom": 6, "magnetic_order": "none"}, "notes_on_the_results": {"notes": ["The bands are r²SCAN's, corrected by a fit to HSE06's own levels at 34 k-points. Near the edges the fit misses a point that is left out of it by about 6 meV, on average.", "The bands have a gap of 1.64 eV, against a gap of 1.18 eV in r²SCAN with spin–orbit coupling.", "Within 0.3 eV of their bottom, the conduction bands have minima at the zone-boundary point k = (0.5, −0.5, 0) (one valley), at a point near k = (0.17, −0.04, 0.31) (2 valleys, 0.08 eV higher), at a point near k = (−0.45, 0.31, 0.03) (2 valleys, 0.20 eV higher), at a point near k = (0.12, −0.19, 0.44) (2 valleys, 0.20 eV higher) and further off at other points. Here k is in the reciprocal axes of the conventional cell. Valleys with a barrier of under 15 meV between them count as one. Where two bands cross, the interpolation can make the crossing look like a valley.", "The sums count the calculated bands' states within 1.2 eV of the band edges, with BoltzTraP2's limit on the Fermi function's argument (fd._FD_XMAX) set to 60. For the second set, our script finds the mean squared velocity at each energy in bins of 0.005 meV, on up to eight randomly shifted k-meshes.", "BoltzTraP2 interpolated the bands from 1,504 k-points that symmetry leaves distinct, and misses further points near the edges by about 1 meV. The crystal's lattice planes lie up to 10.7 Å apart, so each k-point near a band edge was put on a line of 12 across the zone, at right angles to those planes. As a check, the sums were repeated with lines of half as many, and with a Fourier series that is smoother from one line to the next, each time with other random shifts. That changes the given tables of Seebeck coefficients and conductivities by 4% or less, with a coefficient's size taken as at least 86 μV/K and at most 500.", "The undoped values hang on the gap, and the coefficient above all on the assumption that electrons and holes have the same relaxation time. At 900 K the two sets disagree even in its sign, so the bands alone don't settle it. At 900 K they hold only for a perfect crystal, since a real one's defects can outnumber so few carriers. At 300 and 600 K so few carriers cross the gap that they aren't given."]}, "run_times": {"this_property": ["r²SCAN single point (32 atoms, 18 k-points): 20 s on 4 vCPUs (Intel Xeon 6975P-C).", "r²SCAN single point (32 atoms, 72 k-points): 11 s on 16 vCPUs (AMD EPYC).", "r²SCAN single point with band energies, 3 runs (32 atoms, 18 k-points): from 8 s (bands at 15 k-points) to 38 s (bands at 78 k-points) on 16 vCPUs, summing to 63 s.", "r²SCAN single point with band energies (32 atoms, 18 k-points, bands at 30 k-points): 3 s on one H100 GPU.", "r²SCAN single point with band energies (32 atoms, 18 k-points, bands at 15 k-points): 80 s on 4 vCPUs (AMD EPYC 7R43).", "r²SCAN+SOC single point with band energies, 12 runs (32 atoms, 18 k-points): from 18 s (bands at 4 k-points) to 1.8 min (bands at 69 k-points) on 16 vCPUs (AMD EPYC), summing to 14 min.", "Gaussian-process model of a hybrid's correction to the bands, 3 runs: 3 to 4 s each on 4 vCPUs (AMD EPYC), summing to 11 s.", "HSE06+SOC single point with band energies, 3 runs (32 atoms, 6 k-points, light settings): from 2.1 min (bands at 9 k-points) to 2.6 min (bands at 12 k-points) on 32 vCPUs (AMD EPYC), summing to 7.0 min.", "r²SCAN+SOC single point with band energies, 14 runs (32 atoms, 18 k-points): from 95 s to 8.8 min (both of those: bands at 71 k-points) on 16 vCPUs (Intel Xeon), summing to 50 min.", "BoltzTraP2, band interpolation and Boltzmann transport, 3 runs (32 atoms, 18 bands): from 14 s to 26 s (both of those: 1,504 irreducible k-points) on 4 vCPUs (AMD EPYC), summing to 58 s.", "BoltzTraP2, band interpolation and search for valleys (32 atoms, 18 bands, 520 irreducible k-points): 5 s on 4 vCPUs (AMD EPYC).", "Together these used 22 vCPU-hours and 3 s of an H100."]}}